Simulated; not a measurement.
{"what": "The passage of one Ca atom through monolayer GaS with no defect.", "series": ["Metals through monolayer GaS with no defect (the metal changes)", "Ca through openings in monolayer GaS (the opening changes)", "Ca through sheets with no defect (the sheet changes)"], "method": "Plane-wave PAW DFT in our DFT code, with a smooth cutoff about 360 eV, Gaussian smearing of 0.01 eV, a dipole correction and a search for lower electronic states at each minimum and top. Structures, and every value that names no other method, are from r²SCAN+rVV10 on Γ alone, at its own lattice constant. The values of HSE06+rVV10, rev-vdW-DF2, RPBE are single points at those structures, and not their own minima or saddles. HSE06's rVV10 has our DFT code's own fitted damping. RPBE has no dispersion. Each value under energies includes the change that r²SCAN+rVV10 gave on a Γ-centred 3×3 k-mesh. The periodic cell is neutral, with one guest, and the sheet free-standing, with no substrate, metal film or field. Energies are static, with no zero-point or thermal terms, and with collinear spin and no spin–orbit coupling.", "search": "The learned potential PET-MAD-S 1.6 proposed the structures: it dropped the atom on up to ten spots of each face (or of one, where they're alike) and put it at 16 random places in the sheet, all within 2.7 Å of the cell's middle, and relaxed 4 ways through, of which 1 had its minima relaxed in DFT. The minima and tops given here were then relaxed in r²SCAN+rVV10, with every atom free and the cell fixed, the tops by a climbing elastic band. The atom was also dropped on any of the usual sites that those lacked in r²SCAN+rVV10 itself. The path is the lowest over all those hops, which may be joined through copies by symmetry. Hops that looked far lower than the highest weren't climbed. No path was tried on which the atom stays behind in place of one of the sheet's, so a lower route may exist. The landings and the path were chosen on the coarser k-mesh. In choosing the deepest minimum, one more within 0.15 eV of the lowest was also compared on the finer one.", "lab_check": "The barriers are unchecked, as we found no measured one for a metal's passage through a known opening. Against related measurements, mostly on supported sheets or bulk crystals, r²SCAN+rVV10 missed two of our marks. Taking a top under the free atom's energy plus 0.3 eV as passable, it gave 4 of 5 reported outcomes (3 of them inferred with DFT's help), but not the only one that was blocked, Au at bilayer silica. For K on graphene it gave a binding 46% (0.46 eV) stronger, and a height just over 7% lower, than those on graphite, against marks of 25% and 7%. It met our marks on 6 bond lengths in graphene's holes (1.2% off on average; 4 are EXAFS fits of N-doped carbon powders) and on adatoms' sites and magnetism (5 of 6 right, but not Co's site).", "known_errors": "The search can miss a lower path or minimum. A second one, with other random starts and twice the effort, moved 5 of 58 random cases' barriers by over 0.1 eV: one down by 0.4 eV (53%), and four up by 8 to 14%. Another learned potential led DFT to a barrier over 0.1 eV lower in 2 of 27 (by 4 to 5%), and to such a deeper minimum in 1 of 28 (by 7% of its binding). Cells about twice as large moved 10 barriers by 0.05 eV on average (1.5% of their mean, but 45% of the smallest), and their binding energies by up to 7%, though the cases that depend most on the k-mesh weren't among them. In 4 cases VASP, on the same structures, differed by up to 0.02 eV in the barrier (at most 8%) and up to 0.13 eV in the binding energy (29% of that one).", "definitions": "A minimum counts if the guest has pulled none of the sheet's atoms from its place, or else only where no other was found. A landing is the lowest such one that an atom dropped from that side relaxed into, which can lie within the sheet, or at which the proposed paths stopped at over 2.8 Å from the middle on that side, if the way from there has the same top. A barrier is the path's top over that landing, so it leaves out the energy to get away again afterwards. The binding energy is the free atom's and the empty sheet's, less that of the deepest minimum that counts, which needn't lie on the path. A height is over the sheet's middle plane, as that lies about the atom. The solid metal is fcc Ca. An atom is out of its place if it has lost over half of its bonds or, except at a landing, if the guest has taken its site. Such exchanges weren't searched for, and can lie much deeper.", "empty_sheet": {"cell": "Ga32S32", "unstrained_lattice_constant_A": 3.577, "faces_are_alike": true, "widest_straight_channel_radius_to_the_nuclei_A": 2.06, "cell_moment_muB": {"r²SCAN+rVV10": 0.0, "HSE06+rVV10": 0.0, "rev-vdW-DF2": 0.0, "RPBE": 0.0}, "highest_filled_and_lowest_empty_level_from_the_upper_vacuum_eV": {"r²SCAN+rVV10": [-6.58, -3.68], "HSE06+rVV10": [-6.94, -3.62]}}, "free_atom_moment_muB": {"r²SCAN+rVV10": 0.0, "HSE06+rVV10": 0.0, "rev-vdW-DF2": 0.0, "RPBE": 0.0}, "energies": {"barrier_from_above_eV": {"r²SCAN+rVV10": 2.43, "HSE06+rVV10": 2.45, "rev-vdW-DF2": 2.47, "RPBE": 2.8}, "binding_energy_eV": {"r²SCAN+rVV10": 1.8, "HSE06+rVV10": 1.51, "rev-vdW-DF2": 1.59, "RPBE": 1.11}, "top_over_the_free_atom_eV": {"r²SCAN+rVV10": 0.63, "HSE06+rVV10": 0.94, "rev-vdW-DF2": 0.88, "RPBE": 1.69}, "deepest_minimum_over_the_solid_metal_eV": {"r²SCAN+rVV10": 0.43}, "top_over_the_solid_metal_eV": {"r²SCAN+rVV10": 2.87}}, "agreement": {"barrier_from_above": "The 4 functionals span 0.37 eV (15% of r²SCAN+rVV10's value), and agree on the sign.", "binding_energy": "The 4 functionals span 0.69 eV (38% of r²SCAN+rVV10's value), and agree on the sign.", "top_over_the_free_atom": "The 4 functionals span 1.06 eV (168% of r²SCAN+rVV10's value), and agree on the sign."}, "rates": {"about": "log₁₀ of the passages a second of an atom at the upper landing, by Arrhenius's law with an assumed, and not calculated, attempt frequency of 10¹³ per second. It leaves out getting away on the far side, and the atom's leaving by easier ways.", "at_100_C": {"r²SCAN+rVV10": -19.8, "HSE06+rVV10": -20.1, "rev-vdW-DF2": -20.4, "RPBE": -24.8, "spread_in_decades": 5.0}, "at_400_C": {"r²SCAN+rVV10": -5.2, "HSE06+rVV10": -5.3, "rev-vdW-DF2": -5.5, "RPBE": -8.0, "spread_in_decades": 2.8}}, "landing_from_above": {"height_A": 3.99, "nearest_neighbours_A": {"S": [2.58, 2.63, 2.67]}, "guest_hirshfeld_moment_muB": 0.0, "guest_bader_charge_e": 1.52, "sheet_bonds_opened": ["Ga–S from 2.33 to 3.35 Å", "Ga–S from 2.33 to 3.28 Å"], "sheet_bonds_made": ["Ga–Ga from 3.58 to 2.48 Å"], "largest_move_of_a_sheet_atom_A": 0.99, "cell_moment_muB": {"r²SCAN+rVV10": 0.0, "HSE06+rVV10": 0.0, "rev-vdW-DF2": 0.0, "RPBE": 0.0}, "highest_filled_and_lowest_empty_level_from_the_upper_vacuum_eV": {"r²SCAN+rVV10": [-4.13, -2.5], "HSE06+rVV10": [-4.38, -2.43]}}, "top_of_the_path": {"height_A": 0.26, "nearest_neighbours_A": {"S": [2.72, 2.73, 2.96, 2.98], "Ga": [2.74, 2.77, 2.81, 2.85, 2.85, 2.86]}, "guest_hirshfeld_moment_muB": 0.0, "guest_bader_charge_e": 1.34, "sheet_bonds_opened": ["Ga–S from 2.33 to 3.45 Å", "Ga–S from 2.33 to 2.88 Å"], "largest_move_of_a_sheet_atom_A": 1.14, "cell_moment_muB": {"r²SCAN+rVV10": 0.0, "HSE06+rVV10": 0.0, "rev-vdW-DF2": 0.0, "RPBE": 0.0}, "highest_filled_and_lowest_empty_level_from_the_upper_vacuum_eV": {"r²SCAN+rVV10": [-4.71, -4.4], "HSE06+rVV10": [-4.82, -4.32]}, "energy_of_bending_the_sheet_alone_eV": 3.77}, "path": {"about": "From above to below, in r²SCAN+rVV10, without the finer mesh. Energies count from the landing from above, and the images' include the smearing's entropy.", "steps": [{"minimum_eV": 0.0, "height_A": 3.99, "nearest_neighbours_A": {"S": [2.58, 2.63, 2.67]}}, {"hop": "climbed", "top_eV": 2.38, "images_height_A": [3.99, 3.83, 3.86, 3.11, 1.47, 0.35, 0.26, 0.28, 0.93], "images_eV": [0.0, 0.57, 0.32, 0.7, 1.46, 1.75, 2.38, 1.71, 1.31], "images_cell_moment_muB": [0.0, 0.0, 0.0, 0.0, 0.0, 0.0, 0.0, 0.0, 0.0], "its_dips_relaxed": [{"minimum_eV": 0.1, "height_A": 3.91, "nearest_neighbours_A": {"S": [2.57, 2.64, 2.64]}}]}, {"minimum_eV": 1.31, "height_A": 0.93, "nearest_neighbours_A": {"S": [2.56, 2.75, 2.8], "Ga": [2.75, 2.81, 2.95]}}, {"hop": "climbed", "top_eV": 2.0, "images_height_A": [0.93, 0.27, -0.0, -0.61, -1.94, -3.67, -3.85, -3.98, -3.99], "images_eV": [1.31, 1.82, 2.0, 1.77, 1.23, 0.21, 0.46, 0.01, 0.0], "images_cell_moment_muB": [0, 0, 0, 0, 0, 0, 0, 0, 0], "its_dips_relaxed": [{"minimum_eV": 0.1, "height_A": -3.91, "nearest_neighbours_A": {"S": [2.56, 2.64, 2.64]}}]}, {"minimum_eV": 0.0, "height_A": -3.99, "nearest_neighbours_A": {"S": [2.58, 2.63, 2.67]}}]}, "structures": {"about": "Cartesian positions in Å, from r²SCAN+rVV10, of the guest and of 24 of the sheet's atoms about its way.", "cell": [[14.308, 0.0, 0.0], [-7.154, 12.391, 0.0], [0.0, 0.0, 19.0]], "empty": ["Ga 0.00 2.07 1.22", "Ga 0.00 2.07 -1.22", "S 1.79 1.03 2.29", "S 1.79 1.03 -2.29", "S 0.00 4.13 2.29", "S 0.00 4.13 -2.29", "Ga 1.79 -1.03 1.22", "Ga 1.79 -1.03 -1.22", "S 3.58 -2.07 2.29", "S 3.58 -2.07 -2.29", "Ga 3.58 2.07 1.22", "Ga 3.58 2.07 -1.22", "S -3.58 -2.07 2.29", "S -3.58 -2.07 -2.29", "Ga -3.58 2.07 1.22", "Ga -3.58 2.07 -1.22", "S -1.79 1.03 2.29", "S -1.79 1.03 -2.29", "Ga 0.00 -4.13 1.22", "Ga 0.00 -4.13 -1.22", "Ga -1.79 -1.03 1.22", "Ga -1.79 -1.03 -1.22", "S 0.00 -2.07 2.29", "S 0.00 -2.06 -2.29"], "landing_from_above": ["Ca 0.76 -0.48 4.03", "Ga -0.06 2.01 1.43", "Ga -0.14 2.04 -1.07", "S 1.95 0.98 2.14", "S 1.71 1.07 -2.18", "S 0.05 4.16 2.32", "S 0.02 4.09 -2.18", "Ga 1.85 -1.18 1.08", "Ga 1.80 -1.07 -1.32", "S 3.60 -2.10 2.30", "S 3.59 -2.09 -2.36", "Ga 3.72 2.13 1.14", "Ga 3.57 2.09 -1.27", "S -3.62 -1.93 2.31", "S -3.55 -1.99 -2.18", "Ga -3.73 1.83 1.01", "Ga -3.75 2.16 -1.38", "S -1.25 0.91 3.07", "S -1.84 1.08 -2.27", "Ga 0.09 -4.26 1.22", "Ga 0.01 -4.14 -1.21", "Ga -2.34 -0.21 1.28", "Ga -1.78 -0.92 -1.02", "S 0.12 -2.19 2.20", "S -0.06 -2.05 -2.22"], "top_of_the_path": ["Ca 0.16 -0.04 0.22", "Ga 0.06 2.45 1.36", "Ga -0.02 2.39 -1.18", "S 1.72 1.11 2.14", "S 1.74 1.04 -2.06", "S -0.01 4.37 2.46", "S 0.02 4.27 -2.40", "Ga 2.01 -2.10 0.90", "Ga 2.07 -1.26 -1.38", "S 3.69 -2.14 2.43", "S 3.76 -2.19 -2.49", "Ga 3.56 2.10 1.25", "Ga 3.63 2.11 -1.16", "S -3.66 -2.11 2.45", "S -3.67 -2.10 -2.43", "Ga -3.62 2.08 1.23", "Ga -3.61 2.08 -1.18", "S -1.75 1.08 2.19", "S -1.74 1.10 -2.17", "Ga 0.02 -4.21 1.21", "Ga 0.05 -4.20 -1.20", "Ga -2.44 -0.86 1.04", "Ga -1.99 -1.08 -1.35", "S -0.02 -2.07 2.02", "S 0.01 -2.08 -2.19"]}, "run_times": ["relaxation with r²SCAN+rVV10 in our DFT code (4 atoms): 8 s on 8 vCPUs (AMD EPYC).", "starting structures, relaxed by the learned potential PET-MAD-S 1.6 (64 atoms): 28 s on 4 vCPUs (AMD EPYC).", "r²SCAN+rVV10 relaxations in our DFT code, with searches for lower electronic states, 9 runs (64 to 65 atoms): 24 to 586 s each on 16 vCPUs (AMD EPYC, AMD EPYC 9755, Intel Xeon).", "a search for resting places and paths, by the learned potential PET-MAD-S 1.6 (65 atoms): 448 s on 8 vCPUs (Intel Xeon).", "r²SCAN+rVV10 climbing elastic band in our DFT code, with a search for lower electronic states at its top, 3 runs (65 atoms): 389 to 3,132 s each on 16 vCPUs (AMD EPYC, AMD EPYC 9755, Intel Xeon).", "single points in our DFT code, with searches for lower electronic states, by r²SCAN+rVV10, rev-vdW-DF2, RPBE, 5 runs (1 to 65 atoms): 66 to 627 s each on 16 vCPUs (AMD EPYC, AMD EPYC 9755, Intel Xeon).", "HSE06+rVV10 single point in our DFT code, started from r²SCAN+rVV10's, with searches for lower electronic states, 3 runs (1 to 65 atoms): 13 to 21 s each on one H100.", "single points in our DFT code, with searches for lower electronic states, by r²SCAN+rVV10 (64 atoms): 85 s on 16 vCPUs (Intel Xeon).", "HSE06+rVV10 single point in our DFT code, started from r²SCAN+rVV10's, with searches for lower electronic states (64 atoms): 24 s on one H200.", "r²SCAN+rVV10 relaxation of the solid metal in our DFT code (1 atoms): 30 s on 8 vCPUs (Intel Xeon)."]}